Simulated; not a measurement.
{"subject": "Diffusion of Ni along the coincidence interface of Mo(110) with Ta-terminated WC-type TaN(0001)", "series": ["Solutes and the host's own atoms diffusing along the coincidence interface of Mo(110) with Ta-terminated WC-type TaN(0001), in which the moving element changes", "Diffusion of Ni along interfaces of Mo (bcc), in which the liner or cap changes"], "method": "Plane-wave PAW r²SCAN, at a cutoff of 510 eV, with no spin–orbit coupling, zero-point energy, tunnelling or entropy. The periodic cell has 188 sites and one defect, 7.7 Å from its images. Its size is fixed, as are the atoms at its second interface, 13.5 Å away through the Mo and 11.1 Å on the other side. The perfect crystal's cell has 128 sites, and meshes that are about as dense. A learned potential proposed the defect's forms and the hops between them, some of several atoms at once, from 4.5 Å into the Mo, where heights are negative, to 1.0 Å beyond the interface. The guest wasn't tried on the sites of the TaN or inside that, where it may lie lower. An optimiser of ours then relaxed on r²SCAN's forces the forms that might be lowest, and the forms and saddles of the lowest routes, aiming at 0.03 eV/Å, on 3 k-points and with a Gaussian smearing of 0.25 eV. It passed by those of the host's hops that the potential, corrected by the case's DFT results, put about 0.3 eV or more under their route's top. Hops in which atoms pass from site to site in a ring round the cell were left out. Each relaxed hop was traced from end to end, in steps that move no atom by more than about 1 Å, so a short one may have no points but its ends and its top. No frequencies were calculated. Each energy is a single point on 23 k-points, with a search for lower electronic states, extrapolated from a smearing of 0.15 eV. There the program solves a few k-points and interpolates to the rest, and the search's trials take a coarser mesh. The other methods are such single points on r²SCAN's deciding structures, on 23 k-points, scaled to their own volume of Mo: PBEsol (480 eV, lengths × 0.9932) and RPBE (480 eV, lengths × 1.008). Lengths, charges and moments are r²SCAN's. A route is a chain of hops that carries Ni on without end, at least partly along the named direction, and its migration barrier is its highest point over that defect's lowest form. A guest and its vacancy or extra atom travel together, within about half the cell's width, so routes on which they part are left out. Each activation energy counts from the lowest state in its own cell, so where the interface binds the mover it can have a higher one than the crystal and still carry more. An activation energy adds the cost of forming that defect from the lowest state of Ni in the same cell, with the host's atoms taken from or given to the perfect crystal.", "known_errors": "In random cases without a gap, a second search, twice as hard and on another potential, changed the easiest direction's value by 0.03 eV on average (2% of the mean value), and by over 0.1 eV in 4 of 32, and the other direction's by 0.02 eV on average (1% of the mean value), and by over 0.1 eV in 3 of 32. In tests, mostly of metals' grain boundaries, a new search in a cell of about twice the area changed the easiest direction's value by 0.15 eV on average (8% of the mean value), and by over 0.1 eV in 7 of 12, and the other direction's by 0.13 eV on average (6% of the mean value), and by over 0.1 eV in 3 of 11. One ordered boundary or interface at 0 K isn't a real one, which is more disordered and has many routes.", "lab_check": "This sort missed its lab check, of activation energies along wires' interfaces. Differences between liners or caps were off by 0.39 eV, or 128% of their measured size. Real liners and caps are often amorphous, and ours are crystals.", "clean_interface": {"method": "r²SCAN", "surface_cells_of_wire_and_partner": [15, 14], "angle_between_their_shortest_lattice_vectors_deg": 0.4, "wire_strain_percent": 0, "partner_principal_strains_percent": [1.4, -0.7], "wire_thickness_A": 13.5, "partner_thickness_A": 11.0, "wire_atoms_in_a_full_layer": 15, "wire_atoms_added_at_the_interface": 0, "wires_outer_layers": [{"atoms": 15, "spacing_from_the_partners_first_layer_A": 2.37}], "pairs_across_the_interface": {"Mo-N": {"shortest_A": 3.87}, "Mo-Ta": {"shortest_A": 2.72, "within_3.89_A": {"pairs_per_nm2": 53.2, "mean_A": 3.09}}}, "work_of_separation_J_m2": 5.8, "work_of_parting_one_layer_within_the_wire_J_m2": 6.04, "found_by": "learned potentials' searches over translations and the number of the wire's atoms, with the lowest forms relaxed in r²SCAN. The orientation and termination were chosen, and the interface was kept sharp."}, "in_the_perfect_crystal": [{"defect": "Ni on a site", "searched": {"PET-MAD": {"starts": 5, "forms": 1}, "r²SCAN": {"forms": 1}}, "forms": [{"form": "A", "Ni": {"neighbours_A": {"Mo": [2.73, 2.73, 2.73, 2.74, 2.74, 2.74, 2.74, 2.74, 3.09, 3.09, 3.1, 3.1, 3.1, 3.1]}, "next_atom_beyond_those_A": 4.44, "Voronoi_volume_A3": 15.5, "from_the_nearest_Mo_site_A": 0.01, "Bader_charge_e": -0.45, "moment_muB": -0.0}, "over_the_lowest_form_eV": {"r²SCAN": 0.0}}], "lowest_form_over_the_lowest_state_of_Ni_here_eV": {"r²SCAN": 0.0, "PBEsol": 0.0, "RPBE": 0.0}}, {"defect": "Ni in place of Mo, with one Mo vacancy", "searched": {"PET-MAD": {"starts": 25, "forms": 6, "paths": 13}, "r²SCAN": {"forms": 5, "paths": 2}}, "forms": [{"form": "A", "Ni": {"neighbours_A": {"Mo": [2.71, 2.71, 2.72, 2.72, 2.73, 2.73, 2.73, 3.08, 3.08, 3.08, 3.1, 3.1, 3.1]}, "next_atom_beyond_those_A": 4.43, "Voronoi_volume_A3": 16.8, "from_the_nearest_Mo_site_A": 0.01, "Bader_charge_e": -0.47, "moment_muB": 0.0}, "emptiest_Mo_site_before_it_was_emptied": {"neighbours_A": {"Mo": [2.73, 2.73, 2.73, 2.73, 2.73, 2.73, 2.73, 2.73, 3.15, 3.15, 3.15, 3.15, 3.15, 3.15]}, "next_atom_beyond_those_A": 4.46, "Voronoi_volume_A3": 15.6}, "nearest_atom_to_that_site_now_A": 2.66, "Ni_to_that_A": 2.73, "over_the_lowest_form_eV": {"r²SCAN": 0.0}}, {"form": "B", "Ni": {"neighbours_A": {"Mo": [2.7, 2.71, 2.71, 2.71, 2.74, 2.74, 2.74, 2.74, 3.08, 3.09, 3.09, 3.09, 3.12]}, "next_atom_beyond_those_A": 4.41, "Voronoi_volume_A3": 15.7, "from_the_nearest_Mo_site_A": 0.01, "Bader_charge_e": -0.54, "moment_muB": -0.0}, "emptiest_Mo_site_before_it_was_emptied": {"neighbours_A": {"Mo": [2.73, 2.73, 2.73, 2.73, 2.73, 2.73, 2.73, 2.73, 3.15, 3.15, 3.15, 3.15, 3.15, 3.15]}, "next_atom_beyond_those_A": 4.46, "Voronoi_volume_A3": 15.6}, "nearest_atom_to_that_site_now_A": 2.7, "Ni_to_that_A": 3.14, "over_the_lowest_form_eV": {"r²SCAN": 0.31}}], "lowest_form_over_the_lowest_state_of_Ni_here_eV": {"r²SCAN": 2.83, "PBEsol": 2.77, "RPBE": 2.55}, "main_hops": [{"hop": 1, "between_forms": ["A", "A"], "atoms_that_move_A": [["Ni", 2.74]], "Ni_at_the_top": {"neighbours_A": {"Mo": [2.61, 2.62, 2.62, 2.62, 2.62, 2.62]}, "next_atom_beyond_those_A": 3.37, "Voronoi_volume_A3": 18.7, "Bader_charge_e": -0.34, "moment_muB": 0.17}, "top_over_its_two_ends_eV": {"r²SCAN": [0.74, 0.74]}, "top_over_the_lowest_form_eV": {"r²SCAN": 0.74}}, {"hop": 2, "between_forms": ["A", "B"], "atoms_that_move_A": [["Mo", 2.63]], "Mo_at_the_top": {"neighbours_A": {"Mo": [2.58, 2.59, 2.73, 2.73, 2.75], "Ni": [2.61]}, "next_atom_beyond_those_A": 3.11, "Voronoi_volume_A3": 19.0, "Bader_charge_e": 0.18, "moment_muB": 0.0}, "top_over_its_two_ends_eV": {"r²SCAN": [1.22, 0.91]}, "top_over_the_lowest_form_eV": {"r²SCAN": 1.22}}], "lowest_route_in_any_direction": {"hops_in_a_repeat": 5, "repeat_A": 2.74, "highest_hop": 2, "migration_barrier_eV": {"r²SCAN": 1.22, "PBEsol": 1.09, "RPBE": 1.08}}}, {"defect": "Ni as an interstitial, or on a site beside an interstitial Mo atom", "searched": {"PET-MAD": {"starts": 62, "forms": 6, "paths": 277}, "r²SCAN": {"forms": 1, "paths": 1, "further_tops_looked_at": 6}}, "forms": [{"form": "A", "Ni": {"neighbours_A": {"Mo": [2.18, 2.18, 2.18, 2.18]}, "next_atom_beyond_those_A": 2.81, "Voronoi_volume_A3": 12.2, "from_the_nearest_Mo_site_A": 1.75, "Bader_charge_e": -0.78, "moment_muB": 0.0}, "over_the_lowest_form_eV": {"r²SCAN": 0.0}}], "lowest_form_over_the_lowest_state_of_Ni_here_eV": {"r²SCAN": 4.49, "PBEsol": 4.59, "RPBE": 4.4}, "main_hops": [{"hop": 1, "between_forms": ["A", "A"], "atoms_that_move_A": [["Ni", 2.21]], "Ni_at_the_top": {"neighbours_A": {"Mo": [2.11, 2.18, 2.19, 2.43, 2.5]}, "next_atom_beyond_those_A": 3.02, "Voronoi_volume_A3": 12.6, "Bader_charge_e": -0.74, "moment_muB": 0.0}, "top_over_its_two_ends_eV": {"r²SCAN": [0.07, 0.07]}, "top_over_the_lowest_form_eV": {"r²SCAN": 0.07}}], "lowest_route_in_any_direction": {"hops_in_a_repeat": 2, "repeat_A": 3.15, "highest_hop": 1, "migration_barrier_eV": {"r²SCAN": 0.07, "PBEsol": 0.06, "RPBE": 0.05}}}], "at_the_interface": [{"defect": "Ni on a site", "searched": {"PET-MAD": {"starts": 46, "forms": 30}, "r²SCAN": {"forms": 6}}, "forms": [{"form": "A", "Ni": {"height_A": -1.14, "neighbours_A": {"Mo": [2.62, 2.7, 2.7, 2.71, 2.82, 2.83, 3.03, 3.11, 3.15, 3.23], "Ta": [2.7, 2.93, 2.94]}, "next_atom_beyond_those_A": 3.8, "Voronoi_volume_A3": 15.9, "from_the_nearest_Mo_site_A": 0.13, "Bader_charge_e": -0.62, "moment_muB": -0.0}, "over_the_lowest_form_eV": {"r²SCAN": 0.0}}, {"form": "B", "Ni": {"height_A": -1.14, "neighbours_A": {"Mo": [2.63, 2.68, 2.71, 2.71, 2.82, 2.84, 3.03, 3.13, 3.13, 3.26], "Ta": [2.7, 2.89, 2.98]}, "next_atom_beyond_those_A": 3.8, "Voronoi_volume_A3": 15.9, "from_the_nearest_Mo_site_A": 0.17, "Bader_charge_e": -0.62, "moment_muB": -0.0}, "over_the_lowest_form_eV": {"r²SCAN": 0.02}}], "lowest_form_over_the_lowest_state_of_Ni_here_eV": {"r²SCAN": 0.0, "PBEsol": 0.0, "RPBE": 0.0}}, {"defect": "Ni in place of Mo, with one Mo vacancy", "searched": {"PET-MAD": {"starts": 332, "forms": 305, "paths": 767}, "r²SCAN": {"forms": 68, "paths": 37, "further_tops_looked_at": 33}}, "forms": [{"form": "A", "Ni": {"height_A": -1.16, "neighbours_A": {"Mo": [2.61, 2.68, 2.68, 2.72, 2.83, 3.04, 3.1, 3.11, 3.32], "Ta": [2.66, 2.85, 3.04]}, "next_atom_beyond_those_A": 3.78, "Voronoi_volume_A3": 17.0, "from_the_nearest_Mo_site_A": 0.14, "Bader_charge_e": -0.68, "moment_muB": 0.0}, "emptiest_Mo_site_before_it_was_emptied": {"height_A": -1.21, "neighbours_A": {"Mo": [2.69, 2.71, 2.73, 2.74, 2.75, 2.75, 3.13, 3.16, 3.19, 3.23], "Ta": [2.77, 2.93, 3.28]}, "next_atom_beyond_those_A": 3.66, "Voronoi_volume_A3": 16.5}, "nearest_atom_to_that_site_now_A": 2.49, "Ni_to_that_A": 2.84, "over_the_lowest_form_eV": {"r²SCAN": 0.0}}, {"form": "B", "Ni": {"height_A": -1.15, "neighbours_A": {"Mo": [2.63, 2.68, 2.7, 2.72, 2.84, 3.04, 3.08, 3.14, 3.32], "Ta": [2.67, 2.81, 3.1]}, "next_atom_beyond_those_A": 3.78, "Voronoi_volume_A3": 17.1, "from_the_nearest_Mo_site_A": 0.2, "Bader_charge_e": -0.67, "moment_muB": 0.0}, "emptiest_Mo_site_before_it_was_emptied": {"height_A": -1.23, "neighbours_A": {"Mo": [2.67, 2.69, 2.69, 2.72, 2.74, 2.76, 3.13, 3.14, 3.19, 3.22], "Ta": [2.76, 3.04, 3.13]}, "next_atom_beyond_those_A": 3.89, "Voronoi_volume_A3": 16.3}, "nearest_atom_to_that_site_now_A": 2.59, "Ni_to_that_A": 2.83, "over_the_lowest_form_eV": {"r²SCAN": 0.02}}, {"form": "C", "Ni": {"height_A": -1.22, "neighbours_A": {"Mo": [2.63, 2.64, 2.65, 2.75, 2.75, 3.05, 3.06, 3.1, 3.28], "Ta": [2.67, 2.94, 3.1]}, "next_atom_beyond_those_A": 3.88, "Voronoi_volume_A3": 17.0, "from_the_nearest_Mo_site_A": 0.08, "Bader_charge_e": -0.61, "moment_muB": 0.0}, "emptiest_Mo_site_before_it_was_emptied": {"height_A": -1.21, "neighbours_A": {"Mo": [2.7, 2.71, 2.72, 2.72, 2.76, 2.77, 3.14, 3.15, 3.19, 3.2], "Ta": [2.81, 2.88, 3.3]}, "next_atom_beyond_those_A": 3.65, "Voronoi_volume_A3": 16.5}, "nearest_atom_to_that_site_now_A": 2.51, "Ni_to_that_A": 2.84, "over_the_lowest_form_eV": {"r²SCAN": 0.31}}, {"form": "D", "Ni": {"height_A": -1.2, "neighbours_A": {"Mo": [2.65, 2.65, 2.66, 2.74, 2.82, 3.0, 3.03, 3.05, 3.08], "Ta": [2.68, 2.88, 3.14]}, "next_atom_beyond_those_A": 3.9, "Voronoi_volume_A3": 16.9, "from_the_nearest_Mo_site_A": 0.09, "Bader_charge_e": -0.6, "moment_muB": -0.0}, "emptiest_Mo_site_before_it_was_emptied": {"height_A": -1.21, "neighbours_A": {"Mo": [2.69, 2.71, 2.73, 2.74, 2.75, 2.75, 3.13, 3.16, 3.19, 3.23], "Ta": [2.77, 2.93, 3.28]}, "next_atom_beyond_those_A": 3.66, "Voronoi_volume_A3": 16.5}, "nearest_atom_to_that_site_now_A": 2.4, "Ni_to_that_A": 2.81, "over_the_lowest_form_eV": {"r²SCAN": 0.36}}, {"form": "E", "Ni": {"height_A": -1.16, "neighbours_A": {"Mo": [2.69, 2.7, 2.72, 2.74, 2.8, 3.06, 3.08, 3.16, 3.25], "Ta": [2.71, 2.73, 3.4, 3.49]}, "next_atom_beyond_those_A": 3.85, "Voronoi_volume_A3": 17.4, "from_the_nearest_Mo_site_A": 0.23, "Bader_charge_e": -0.63, "moment_muB": 0.0}, "emptiest_Mo_site_before_it_was_emptied": {"height_A": -1.18, "neighbours_A": {"Mo": [2.67, 2.71, 2.74, 2.74, 2.75, 2.77, 3.11, 3.12, 3.18, 3.19], "Ta": [2.73, 2.89, 3.21]}, "next_atom_beyond_those_A": 3.79, "Voronoi_volume_A3": 16.2}, "nearest_atom_to_that_site_now_A": 2.47, "Ni_to_that_A": 2.76, "over_the_lowest_form_eV": {"r²SCAN": 0.36}}, {"form": "F", "Ni": {"height_A": -1.21, "neighbours_A": {"Mo": [2.65, 2.65, 2.66, 2.7, 2.75, 2.78, 3.05, 3.14, 3.2], "Ta": [2.7, 2.92, 3.15]}, "next_atom_beyond_those_A": 3.81, "Voronoi_volume_A3": 16.1, "from_the_nearest_Mo_site_A": 0.14, "Bader_charge_e": -0.66, "moment_muB": 0.0}, "emptiest_Mo_site_before_it_was_emptied": {"height_A": -3.41, "neighbours_A": {"Mo": [2.67, 2.72, 2.73, 2.73, 2.73, 2.74, 2.74, 2.77, 3.13, 3.14, 3.15, 3.15, 3.15, 3.17]}, "next_atom_beyond_those_A": 4.37, "Voronoi_volume_A3": 15.6}, "nearest_atom_to_that_site_now_A": 2.54, "Ni_to_that_A": 3.18, "over_the_lowest_form_eV": {"r²SCAN": 0.8}}, {"form": "G", "Ni": {"height_A": -1.17, "neighbours_A": {"Mo": [2.67, 2.7, 2.73, 2.75, 2.77, 2.77, 2.98, 3.07, 3.09], "Ta": [2.69, 2.77, 3.34]}, "next_atom_beyond_those_A": 3.55, "Voronoi_volume_A3": 16.0, "from_the_nearest_Mo_site_A": 0.07, "Bader_charge_e": -0.67, "moment_muB": -0.0}, "emptiest_Mo_site_before_it_was_emptied": {"height_A": -1.15, "neighbours_A": {"Mo": [2.69, 2.72, 2.74, 2.75, 2.77, 2.78, 3.09, 3.14, 3.15, 3.19], "Ta": [2.72, 2.83, 3.26]}, "next_atom_beyond_those_A": 3.62, "Voronoi_volume_A3": 16.2}, "nearest_atom_to_that_site_now_A": 2.52, "Ni_to_that_A": 3.06, "over_the_lowest_form_eV": {"r²SCAN": 0.87}}, {"form": "H", "Ni": {"height_A": -1.12, "neighbours_A": {"Mo": [2.64, 2.7, 2.73, 2.78, 2.79, 2.98, 3.01, 3.05, 3.23], "Ta": [2.72, 2.73, 3.31, 3.44]}, "next_atom_beyond_those_A": 3.84, "Voronoi_volume_A3": 17.1, "from_the_nearest_Mo_site_A": 0.14, "Bader_charge_e": -0.58, "moment_muB": -0.0}, "emptiest_Mo_site_before_it_was_emptied": {"height_A": -1.14, "neighbours_A": {"Mo": [2.71, 2.72, 2.75, 2.75, 2.77, 2.78, 3.08, 3.09, 3.16, 3.18], "Ta": [2.77, 2.77, 3.33, 3.45]}, "next_atom_beyond_those_A": 3.88, "Voronoi_volume_A3": 16.2}, "nearest_atom_to_that_site_now_A": 2.64, "Ni_to_that_A": 2.91, "over_the_lowest_form_eV": {"r²SCAN": 0.87}}], "lowest_form_over_the_lowest_state_of_Ni_here_eV": {"r²SCAN": 2.67, "PBEsol": 2.67, "RPBE": 2.44}, "main_hops": [{"hop": 1, "between_forms": ["E", "D"], "atoms_that_move_A": [["Ni", 2.84]], "Ni_at_the_top": {"height_A": -1.08, "neighbours_A": {"Ta": [2.5, 2.93], "Mo": [2.54, 2.59, 2.73, 2.79, 3.0]}, "next_atom_beyond_those_A": 3.3, "Voronoi_volume_A3": 19.0, "Bader_charge_e": -0.48, "moment_muB": 0.02}, "top_over_its_two_ends_eV": {"r²SCAN": [0.84, 0.85]}, "top_over_the_lowest_form_eV": {"r²SCAN": 1.2}}, {"hop": 2, "between_forms": ["one that isn't listed", "one that isn't listed"], "atoms_that_move_A": [["Mo", 2.57]], "Mo_at_the_top": {"height_A": -3.29, "neighbours_A": {"Mo": [2.55, 2.6, 2.75, 2.75, 2.77], "Ni": [2.61]}, "next_atom_beyond_those_A": 3.09, "Voronoi_volume_A3": 19.0, "Bader_charge_e": 0.16, "moment_muB": -0.0}, "top_over_the_lowest_form_eV": {"r²SCAN": 1.39}}, {"hop": 3, "between_forms": ["one that isn't listed", "one that isn't listed"], "atoms_that_move_A": [["Mo", 2.55]], "Mo_at_the_top": {"height_A": -2.55, "neighbours_A": {"Ni": [2.55], "Mo": [2.58, 2.63, 2.67, 2.74, 2.82, 3.02]}, "next_atom_beyond_those_A": 3.22, "Voronoi_volume_A3": 18.4, "Bader_charge_e": 0.17, "moment_muB": 0.0}, "top_over_the_lowest_form_eV": {"r²SCAN": 1.41}}, {"hop": 4, "between_forms": ["F", "one that isn't listed"], "atoms_that_move_A": [["Mo", 2.47]], "Mo_at_the_top": {"height_A": -2.41, "neighbours_A": {"Ni": [2.55], "Mo": [2.6, 2.6, 2.66, 2.76, 2.83, 3.08]}, "next_atom_beyond_those_A": 3.23, "Voronoi_volume_A3": 18.9, "Bader_charge_e": 0.18, "moment_muB": 0.0}, "top_over_the_lowest_form_eV": {"r²SCAN": 1.43}}, {"hop": 5, "between_forms": ["E", "F"], "atoms_that_move_A": [["Mo", 2.75]], "Mo_at_the_top": {"height_A": -1.85, "neighbours_A": {"Mo": [2.59, 2.68, 2.68, 2.72, 2.82, 3.0, 3.16], "Ni": [2.66], "Ta": [3.05]}, "next_atom_beyond_those_A": 3.6, "Voronoi_volume_A3": 18.8, "Bader_charge_e": 0.08, "moment_muB": -0.0}, "top_over_its_two_ends_eV": {"r²SCAN": [1.1, 0.66]}, "top_over_the_lowest_form_eV": {"r²SCAN": 1.46}}, {"hop": 6, "between_forms": ["one that isn't listed", "one that isn't listed"], "atoms_that_move_A": [["Mo", 2.61]], "Mo_at_the_top": {"height_A": -3.32, "neighbours_A": {"Mo": [2.57, 2.58, 2.71, 2.76, 2.77], "Ni": [2.62]}, "next_atom_beyond_those_A": 3.06, "Voronoi_volume_A3": 18.8, "Bader_charge_e": 0.16, "moment_muB": 0.0}, "top_over_the_lowest_form_eV": {"r²SCAN": 1.55}}, {"hop": 7, "between_forms": ["B", "C"], "atoms_that_move_A": [["Ni", 2.91]], "Ni_at_the_top": {"height_A": -1.39, "neighbours_A": {"Mo": [2.5, 2.51, 2.7, 2.7], "Ta": [2.5]}, "next_atom_beyond_those_A": 3.16, "Voronoi_volume_A3": 19.2, "Bader_charge_e": -0.46, "moment_muB": -0.0}, "top_over_its_two_ends_eV": {"r²SCAN": [1.56, 1.27]}, "top_over_the_lowest_form_eV": {"r²SCAN": 1.58}}, {"hop": 8, "between_forms": ["G", "H"], "atoms_that_move_A": [["Mo", 2.62]], "Mo_at_the_top": {"height_A": -1.19, "neighbours_A": {"Mo": [2.54, 2.78, 2.81, 2.81], "Ni": [2.62], "Ta": [2.8, 2.82]}, "next_atom_beyond_those_A": 3.15, "Voronoi_volume_A3": 19.0, "Bader_charge_e": -0.02, "moment_muB": -0.0}, "top_over_its_two_ends_eV": {"r²SCAN": [0.81, 0.81]}, "top_over_the_lowest_form_eV": {"r²SCAN": 1.68}}], "lowest_route_along_[-111]": {"hops_in_a_repeat": 27, "repeat_A": {"[-111]": 13.64, "[1-12]": 7.72}, "highest_hop": 8, "migration_barrier_eV": {"r²SCAN": 1.68, "PBEsol": 1.51, "RPBE": 1.45}}, "lowest_route_along_[1-12]": {"hops_in_a_repeat": 16, "repeat_A": {"[-111]": 0.0, "[1-12]": 7.72}, "highest_hop": 5, "migration_barrier_eV": {"r²SCAN": 1.46, "PBEsol": 1.28, "RPBE": 1.27}}}, {"defect": "Ni as an interstitial, or on a site beside an interstitial Mo atom", "searched": {"PET-MAD": {"starts": 332, "forms": 95, "paths": 678}, "r²SCAN": {"forms": 17, "paths": 14, "further_tops_looked_at": 23}}, "forms": [{"form": "A", "Ni": {"height_A": -0.33, "neighbours_A": {"Mo": [2.21, 2.24, 2.46, 2.48], "Ta": [2.3, 2.31]}, "next_atom_beyond_those_A": 2.89, "Voronoi_volume_A3": 12.0, "from_the_nearest_Mo_site_A": 1.8, "Bader_charge_e": -1.28, "moment_muB": 0.0}, "over_the_lowest_form_eV": {"r²SCAN": 0.0}}, {"form": "B", "Ni": {"height_A": -0.34, "neighbours_A": {"Mo": [2.2, 2.26, 2.45, 2.5], "Ta": [2.29, 2.33]}, "next_atom_beyond_those_A": 2.88, "Voronoi_volume_A3": 12.0, "from_the_nearest_Mo_site_A": 1.68, "Bader_charge_e": -1.27, "moment_muB": 0.0}, "over_the_lowest_form_eV": {"r²SCAN": 0.04}}, {"form": "C", "Ni": {"height_A": -0.35, "neighbours_A": {"Mo": [2.22, 2.23, 2.43, 2.52], "Ta": [2.28, 2.34]}, "next_atom_beyond_those_A": 2.92, "Voronoi_volume_A3": 12.0, "from_the_nearest_Mo_site_A": 1.73, "Bader_charge_e": -1.28, "moment_muB": 0.0}, "over_the_lowest_form_eV": {"r²SCAN": 0.08}}, {"form": "D", "Ni": {"height_A": -0.6, "neighbours_A": {"Mo": [2.14, 2.17]}, "next_atom_beyond_those_A": 2.42, "Voronoi_volume_A3": 12.9, "from_the_nearest_Mo_site_A": 1.39, "Bader_charge_e": -1.0, "moment_muB": 0.0}, "over_the_lowest_form_eV": {"r²SCAN": 1.88}}, {"form": "E", "Ni": {"height_A": -1.68, "neighbours_A": {"Mo": [2.17, 2.26, 2.27]}, "next_atom_beyond_those_A": 2.6, "Voronoi_volume_A3": 13.2, "from_the_nearest_Mo_site_A": 1.1, "Bader_charge_e": -0.8, "moment_muB": 0.0}, "host_atoms_well_off_their_sites": 1, "over_the_lowest_form_eV": {"r²SCAN": 1.97}}, {"form": "F", "Ni": {"height_A": -0.33, "neighbours_A": {"Mo": [2.13, 2.15], "Ta": [2.28, 2.28]}, "next_atom_beyond_those_A": 2.59, "Voronoi_volume_A3": 12.4, "from_the_nearest_Mo_site_A": 1.58, "Bader_charge_e": -1.17, "moment_muB": 0.0}, "over_the_lowest_form_eV": {"r²SCAN": 2.3}}], "lowest_form_over_the_lowest_state_of_Ni_here_eV": {"r²SCAN": 1.94, "PBEsol": 2.06, "RPBE": 2.04}, "main_hops": [{"hop": 1, "between_forms": ["C", "E"], "atoms_that_move_A": [["Ni", 2.24], ["Mo", 1.09]], "Ni_at_the_top": {"height_A": -1.72, "neighbours_A": {"Mo": [2.13, 2.14, 2.36, 2.38]}, "next_atom_beyond_those_A": 2.66, "Voronoi_volume_A3": 13.1, "Bader_charge_e": -0.81, "moment_muB": 0.0}, "top_over_its_two_ends_eV": {"r²SCAN": [2.33, 0.43]}, "top_over_the_lowest_form_eV": {"r²SCAN": 2.4}}, {"hop": 2, "between_forms": ["one that isn't listed", "one that isn't listed"], "atoms_that_move_A": [["Ni", 1.44], ["Mo", 0.9]], "Ni_at_the_top": {"height_A": -0.69, "neighbours_A": {"Mo": [2.14, 2.19, 2.2], "Ta": [2.33]}, "next_atom_beyond_those_A": 2.72, "Voronoi_volume_A3": 12.7, "Bader_charge_e": -0.99, "moment_muB": 0.0}, "top_over_the_lowest_form_eV": {"r²SCAN": 2.51}}, {"hop": 3, "between_forms": ["D", "F"], "atoms_that_move_A": [["Ni", 1.87]], "Ni_at_the_top": {"height_A": -0.79, "neighbours_A": {"Mo": [2.12, 2.17]}, "next_atom_beyond_those_A": 2.48, "Voronoi_volume_A3": 13.2, "Bader_charge_e": -0.93, "moment_muB": 0.0}, "top_over_its_two_ends_eV": {"r²SCAN": [0.63, 0.22]}, "top_over_the_lowest_form_eV": {"r²SCAN": 2.52}}], "lowest_route_along_[-111]": {"hops_in_a_repeat": 9, "repeat_A": {"[-111]": 13.64, "[1-12]": 0.0}, "highest_hop": 3, "migration_barrier_eV": {"r²SCAN": 2.52, "PBEsol": 2.47, "RPBE": 2.34}}, "lowest_route_along_[1-12]": {"hops_in_a_repeat": 7, "repeat_A": {"[-111]": 0.0, "[1-12]": 7.72}, "highest_hop": 1, "migration_barrier_eV": {"r²SCAN": 2.4, "PBEsol": 2.35, "RPBE": 2.21}}}], "result": {"in the perfect crystal": {"carried_in_r²SCAN_by": "Ni in place of Mo, with one Mo vacancy", "activation_energy_eV": {"r²SCAN": 4.04, "PBEsol": 3.87, "RPBE": 3.63}}, "along [-111]": {"carried_in_r²SCAN_by": "Ni in place of Mo, with one Mo vacancy", "activation_energy_eV": {"r²SCAN": 4.35, "PBEsol": 4.18, "RPBE": 3.9}}, "along [1-12]": {"carried_in_r²SCAN_by": "Ni in place of Mo, with one Mo vacancy", "activation_energy_eV": {"r²SCAN": 4.13, "PBEsol": 3.95, "RPBE": 3.71}}, "segregation_energy_eV_negative_if_bound": {"r²SCAN": -0.52, "PBEsol": -0.49, "RPBE": -0.47}, "easiest_top_over_the_lowest_state_in_the_perfect_crystal_eV": {"r²SCAN": 3.61, "PBEsol": 3.46, "RPBE": 3.24}, "easiest_direction_less_the_perfect_crystal_eV": {"r²SCAN": 0.08, "PBEsol": 0.08, "RPBE": 0.09}, "agreement": "The methods agree on the sign. In r²SCAN, PBEsol and RPBE the activation energy is higher along the interface. They span 0.01 eV, or 11% of the largest.", "with_the_segregation_energy_counted": {"about": "That difference plus the segregation energy is the change in the activation energy of the flux of Ni, while it's dilute and in equilibrium with the perfect crystal. A strongly bound one soon fills its sites, and then gains less.", "easiest_direction_less_the_perfect_crystal_eV": {"r²SCAN": -0.43, "PBEsol": -0.41, "RPBE": -0.39}, "agreement": "The methods agree on the sign. In r²SCAN, PBEsol and RPBE that flux has a lower activation energy along the interface. They span 0.04 eV, or 9% of the largest."}, "log10_rates": {"about": "The common logarithm of (kT/h) exp(−E/kT), per second, with that activation energy as E. The prefactor is assumed, and entropies and correlation are left out, so it may be off by a few powers of ten.", "at_100_C": {"easiest direction": {"r²SCAN": -42.9, "PBEsol": -40.5, "RPBE": -37.2, "spread": 5.7}, "perfect crystal": {"r²SCAN": -41.7, "PBEsol": -39.4, "RPBE": -36.1, "spread": 5.6}}, "at_400_C": {"easiest direction": {"r²SCAN": -17.8, "PBEsol": -16.4, "RPBE": -14.6, "spread": 3.2}, "perfect crystal": {"r²SCAN": -17.1, "PBEsol": -15.8, "RPBE": -14.0, "spread": 3.1}}}}, "structures": {"of": "Ni in place of Mo, with one Mo vacancy, at the interface, relaxed in r²SCAN", "cell_A": [[0.0, 7.7175, 0.0], [-13.6428, 0.0, 0.0], [-0.8689, -1.413, 24.5561]], "interface_at_z_A": 12.28, "symbols": "N N N N N N N N N N N N N N Ta Ta Ta Ta Ta Ta Ta Ta Ta Ta Ta Ta Ta Ta Mo Mo Mo Mo Mo Mo Mo Mo Mo Mo Mo Mo Mo Mo Mo Ta Ta Ta Ta Ta Ta Ta Ta Ta Ta Ta Ta Ta Ta N N N N N N N N N N N N N N Ta Ta Ta Ta Ta Ta Ta Ta Ta Ta Ta Ta Ta Ta N N N N N N N N N N N N N N Ta Ta Ta Ta Ta Ta Ta Ta Ta Ta Ta Ta Ta Ta Mo Mo Mo Mo Mo Mo Mo Mo Mo Mo Mo Mo Mo Mo Mo Mo Mo Mo Mo Mo Mo Mo Mo Mo Mo Mo Mo Mo Mo Mo Mo Mo Mo Mo Mo Mo Mo Mo Mo Mo Mo Mo Mo Mo Mo Mo Mo Mo Mo Mo Mo Mo Mo Mo Mo Mo Mo Mo Mo Mo Mo Mo Mo Mo Mo Mo Mo Mo Mo Mo Mo Mo Mo Ni", "lowest_form_A": [[12.66, -4.96, 20.65], [9.75, -4.38, 20.65], [6.84, -3.89, 20.66], [3.92, -3.42, 20.68], [0.98, -2.83, 20.67], [11.69, -2.18, 20.65], [8.79, -1.64, 20.65], [5.87, -8.88, 20.66], [2.94, -8.38, 20.68], [0.0, -7.75, 20.65], [10.72, -7.13, 20.65], [7.82, -6.62, 20.65], [4.9, -6.15, 20.67], [1.96, -5.61, 20.68], [12.35, -6.58, 22.11], [9.42, -5.96, 22.14], [6.52, -5.57, 22.13], [3.61, -5.16, 22.14], [0.66, -4.51, 22.12], [11.37, -3.78, 22.12], [8.45, -3.24, 22.14], [5.56, -2.87, 22.14], [2.63, -2.4, 22.14], [-0.32, -1.69, 22.12], [10.4, -8.71, 22.13], [7.48, -8.26, 22.13], [4.59, -7.88, 22.14], [1.64, -7.33, 22.13], [1.03, -1.68, 24.53], [0.11, -6.86, 24.51], [-0.8, -4.3, 24.51], [3.75, -1.59, 24.49], [2.85, -6.74, 24.52], [1.95, -4.21, 24.54], [6.5, -1.71, 24.45], [5.58, -6.8, 24.46], [4.66, -4.19, 24.46], [9.23, -1.82, 24.5], [8.32, -6.94, 24.47], [7.41, -4.33, 24.46], [11.92, -1.76, 24.55], [11.88, -5.52, 0.0], [10.12, -4.39, 24.54], [12.36, -6.66, 13.32], [9.44, -5.96, 13.41], [6.52, -5.52, 13.45], [3.61, -5.14, 13.45], [0.68, -4.58, 13.47], [11.38, -3.83, 13.48], [8.45, -3.22, 13.45], [5.55, -2.82, 13.46], [2.64, -2.41, 13.45], [-0.31, -1.77, 13.47], [10.4, -1.04, 13.45], [7.49, -8.21, 13.45], [4.58, -7.84, 13.45], [1.64, -7.37, 13.43], [12.67, -5.01, 14.89], [9.76, -4.39, 14.93], [6.85, -3.88, 14.93], [3.93, -3.4, 14.92], [1.0, -2.86, 14.92], [11.7, -2.21, 14.94], [8.79, -1.63, 14.93], [5.87, -1.15, 14.93], [2.94, -8.38, 14.91], [0.01, -7.8, 14.9], [10.75, -7.14, 14.89], [7.82, -6.61, 14.92], [4.9, -6.14, 14.93], [1.98, -5.63, 14.92], [12.36, -6.65, 16.31], [9.44, -6.07, 16.33], [6.52, -5.55, 16.35], [3.59, -5.04, 16.35], [0.66, -4.48, 16.34], [11.38, -3.88, 16.34], [8.46, -3.32, 16.35], [5.54, -2.81, 16.35], [2.61, -2.29, 16.34], [-0.31, -1.7, 16.34], [10.41, -1.11, 16.34], [7.49, -8.28, 16.34], [4.56, -7.78, 16.35], [1.64, -7.24, 16.34], [12.68, -5.0, 17.78], [9.76, -4.42, 17.78], [6.84, -3.89, 17.79], [3.91, -3.38, 17.8], [0.99, -2.82, 17.79], [11.71, -2.22, 17.79], [8.79, -1.66, 17.79], [5.86, -1.15, 17.79], [2.94, -8.34, 17.79], [0.01, -7.76, 17.78], [10.74, -7.17, 17.78], [7.82, -6.64, 17.79], [4.89, -6.13, 17.8], [1.96, -5.58, 17.79], [12.35, -6.64, 19.22], [9.43, -6.07, 19.23], [6.51, -5.55, 19.24], [3.59, -5.04, 19.24], [0.66, -4.47, 19.23], [11.38, -3.87, 19.23], [8.46, -3.32, 19.23], [5.54, -2.81, 19.24], [2.61, -2.28, 19.24], [-0.32, -1.69, 19.23], [10.4, -8.82, 19.23], [7.48, -8.29, 19.24], [4.56, -7.79, 19.24], [1.64, -7.24, 19.24], [0.98, -1.57, 2.23], [0.08, -6.73, 2.23], [12.81, -4.17, 2.21], [3.72, -1.55, 2.18], [2.8, -6.7, 2.2], [1.89, -4.13, 2.21], [6.44, -1.56, 2.15], [5.54, -6.7, 2.16], [4.63, -4.13, 2.17], [9.16, -1.59, 2.16], [8.26, -6.73, 2.15], [7.35, -4.15, 2.14], [11.9, -1.6, 2.2], [10.98, -6.75, 2.19], [10.07, -4.17, 2.18], [0.07, -2.86, 4.43], [12.8, -0.28, 4.43], [11.88, -5.44, 4.43], [2.81, -2.85, 4.43], [1.9, -0.28, 4.43], [0.98, -5.43, 4.43], [5.53, -2.85, 4.41], [4.62, -0.27, 4.42], [3.71, -5.42, 4.43], [8.25, -2.86, 4.4], [7.34, -0.29, 4.4], [6.43, -5.42, 4.41], [10.97, -2.87, 4.41], [10.07, -0.3, 4.41], [9.15, -5.44, 4.4], [12.8, -4.14, 6.64], [11.89, -1.56, 6.66], [10.97, -6.71, 6.66], [1.88, -4.14, 6.67], [0.97, -1.56, 6.67], [0.06, -6.71, 6.67], [4.61, -4.13, 6.68], [3.7, -1.55, 6.68], [2.8, -6.7, 6.67], [7.35, -4.15, 6.67], [6.43, -1.57, 6.67], [5.52, -6.71, 6.67], [10.07, -4.15, 6.66], [9.15, -1.58, 6.64], [8.25, -6.72, 6.66], [11.91, -5.46, 8.89], [10.99, -2.89, 8.85], [10.07, -8.05, 8.86], [0.96, -5.38, 8.89], [0.06, -2.82, 8.86], [12.77, -7.97, 8.92], [3.7, -5.39, 8.92], [2.79, -2.8, 8.91], [1.85, -7.92, 8.91], [6.43, -5.43, 8.91], [5.52, -2.84, 8.92], [4.61, -7.97, 8.92], [9.19, -5.5, 8.9], [8.26, -2.89, 8.9], [7.34, -8.02, 8.9], [10.11, -4.29, 11.06], [9.19, -1.67, 11.07], [12.81, -4.16, 11.08], [11.9, -1.67, 11.07], [2.74, -6.54, 11.1], [1.86, -3.97, 11.09], [0.94, -1.34, 11.08], [5.52, -6.69, 11.14], [4.61, -4.06, 11.14], [3.68, -1.44, 11.13], [8.27, -6.84, 11.08], [7.39, -4.23, 11.12], [6.45, -1.6, 11.14], [10.88, -6.86, 11.12]], "top_of_the_easiest_route_A": [[12.66, -4.96, 20.65], [9.75, -4.38, 20.65], [6.84, -3.89, 20.66], [3.92, -3.42, 20.68], [0.98, -2.83, 20.67], [11.69, -2.18, 20.65], [8.79, -1.64, 20.65], [5.87, -8.88, 20.66], [2.94, -8.38, 20.68], [0.0, -7.75, 20.65], [10.72, -7.13, 20.65], [7.82, -6.62, 20.65], [4.9, -6.15, 20.67], [1.96, -5.61, 20.68], [12.35, -6.58, 22.11], [9.42, -5.96, 22.14], [6.52, -5.57, 22.13], [3.61, -5.16, 22.14], [0.66, -4.51, 22.12], [11.37, -3.78, 22.12], [8.45, -3.24, 22.14], [5.56, -2.87, 22.14], [2.63, -2.4, 22.14], [-0.32, -1.69, 22.12], [10.4, -8.71, 22.13], [7.48, -8.26, 22.13], [4.59, -7.88, 22.14], [1.64, -7.33, 22.13], [1.03, -1.68, 24.53], [0.11, -6.86, 24.51], [-0.8, -4.3, 24.51], [3.75, -1.59, 24.49], [2.85, -6.74, 24.52], [1.95, -4.21, 24.54], [6.5, -1.71, 24.45], [5.58, -6.8, 24.46], [4.66, -4.19, 24.46], [9.23, -1.82, 24.5], [8.32, -6.94, 24.47], [7.41, -4.33, 24.46], [11.92, -1.76, 24.55], [11.88, -5.52, 0.0], [10.12, -4.39, 24.54], [12.31, -6.54, 13.44], [9.4, -5.94, 13.45], [6.48, -5.55, 13.44], [3.56, -5.12, 13.43], [0.62, -4.44, 13.49], [11.34, -3.75, 13.47], [8.43, -3.22, 13.45], [5.52, -2.86, 13.44], [2.58, -2.34, 13.46], [-0.35, -1.64, 13.48], [10.37, -0.97, 13.45], [7.46, -8.24, 13.45], [4.54, -7.85, 13.41], [1.62, -7.21, 13.35], [12.64, -4.93, 14.94], [9.74, -4.36, 14.94], [6.82, -3.87, 14.92], [3.89, -3.39, 14.9], [0.96, -2.78, 14.94], [11.67, -2.15, 14.94], [8.76, -1.62, 14.93], [5.84, -1.14, 14.91], [2.9, -8.34, 14.88], [-0.01, -7.71, 14.9], [10.71, -7.11, 14.93], [7.79, -6.6, 14.92], [4.87, -6.13, 14.9], [1.94, -5.57, 14.9], [12.34, -6.61, 16.34], [9.41, -6.05, 16.35], [6.49, -5.54, 16.34], [3.57, -5.02, 16.33], [0.64, -4.44, 16.35], [11.36, -3.84, 16.35], [8.43, -3.3, 16.35], [5.51, -2.79, 16.34], [2.59, -2.25, 16.34], [-0.33, -1.66, 16.35], [10.38, -1.08, 16.35], [7.46, -8.27, 16.34], [4.54, -7.76, 16.33], [1.62, -7.21, 16.32], [12.67, -4.97, 17.79], [9.74, -4.4, 17.79], [6.82, -3.88, 17.79], [3.9, -3.36, 17.79], [0.97, -2.79, 17.79], [11.69, -2.2, 17.79], [8.77, -1.65, 17.79], [5.84, -1.14, 17.78], [2.92, -8.32, 17.78], [0.0, -7.74, 17.78], [10.72, -7.15, 17.79], [7.79, -6.62, 17.79], [4.87, -6.11, 17.78], [1.95, -5.56, 17.79], [12.34, -6.62, 19.23], [9.42, -6.06, 19.23], [6.5, -5.55, 19.23], [3.58, -5.03, 19.24], [0.65, -4.45, 19.24], [11.37, -3.86, 19.23], [8.45, -3.31, 19.24], [5.53, -2.81, 19.24], [2.6, -2.27, 19.24], [-0.32, -1.68, 19.23], [10.4, -8.81, 19.23], [7.47, -8.28, 19.23], [4.55, -7.78, 19.24], [1.63, -7.22, 19.23], [1.0, -1.6, 2.23], [0.09, -6.76, 2.23], [12.83, -4.2, 2.21], [3.73, -1.58, 2.18], [2.81, -6.73, 2.19], [1.9, -4.16, 2.22], [6.46, -1.59, 2.14], [5.55, -6.72, 2.16], [4.64, -4.15, 2.16], [9.18, -1.62, 2.16], [8.27, -6.76, 2.15], [7.36, -4.17, 2.14], [11.91, -1.63, 2.2], [11.0, -6.77, 2.19], [10.08, -4.2, 2.18], [0.1, -2.9, 4.43], [12.83, -0.33, 4.43], [11.92, -5.48, 4.43], [2.84, -2.9, 4.42], [1.93, -0.33, 4.43], [1.01, -5.48, 4.43], [5.55, -2.9, 4.4], [4.65, -0.32, 4.41], [3.74, -5.48, 4.43], [8.28, -2.9, 4.4], [7.37, -0.33, 4.39], [6.46, -5.47, 4.4], [11.01, -2.91, 4.42], [10.1, -0.34, 4.41], [9.19, -5.48, 4.4], [12.85, -4.22, 6.66], [11.94, -1.63, 6.65], [11.03, -6.79, 6.66], [1.93, -4.2, 6.64], [1.02, -1.64, 6.65], [0.13, -6.8, 6.67], [4.65, -4.2, 6.66], [3.73, -1.62, 6.67], [2.82, -6.79, 6.7], [7.38, -4.21, 6.65], [6.46, -1.64, 6.65], [5.56, -6.78, 6.65], [10.12, -4.22, 6.65], [9.2, -1.64, 6.65], [8.28, -6.79, 6.65], [11.97, -5.55, 8.88], [11.05, -2.95, 8.86], [10.13, -8.11, 8.86], [1.04, -5.51, 8.91], [0.12, -2.93, 8.84], [12.99, -8.08, 8.9], [3.76, -5.46, 8.84], [2.8, -2.87, 8.9], [2.48, -7.2, 10.42], [6.48, -5.52, 8.89], [5.57, -2.93, 8.9], [4.68, -8.06, 8.9], [9.2, -5.53, 8.87], [8.29, -2.96, 8.88], [7.38, -8.1, 8.88], [11.0, -6.9, 11.01], [10.12, -4.34, 11.05], [9.22, -1.78, 11.08], [12.86, -4.24, 11.08], [11.96, -1.67, 11.06], [1.91, -4.33, 11.08], [1.06, -1.71, 11.08], [5.54, -6.78, 11.1], [4.62, -4.2, 11.1], [3.76, -1.63, 11.1], [8.29, -6.9, 11.11], [7.4, -4.3, 11.12], [6.48, -1.69, 11.12], [-0.03, -6.82, 11.21]]}, "run_times": ["search for forms and paths on the learned potential PET-MAD, 33 runs (127 to 189 atoms): 2 to 3,895 s each on 8 vCPUs (AMD EPYC, AMD EPYC 9755, Intel Xeon).", "search for forms and paths on the learned potential PET-MAD, 4 runs (129 to 189 atoms): 53 to 13,589 s each on 16 vCPUs (AMD EPYC 9755, Intel Xeon 6975P-C, Intel Xeon Platinum 8488C).", "force constants on the learned potential PET-MAD, from which DFT's optimiser starts, 74 runs (187 to 189 atoms): 51 to 281 s each on 8 vCPUs (AMD EPYC 9755).", "r²SCAN relaxations of forms, paths and saddles in the DFT code, 86 runs (187 to 189 atoms): 39 to 277 s each on one H100.", "r²SCAN single point, with a search for lower electronic states, in the DFT code, 34 runs (127 to 189 atoms): 25 to 89 s each on one H100.", "PBEsol stresses of the perfect crystal, for its lattice, in the DFT code (1 atoms): 5 s on 16 vCPUs (AMD EPYC).", "PBEsol single point, with a search for lower electronic states, in the DFT code, 17 runs (127 to 189 atoms): 26 to 41 s each on one H100.", "RPBE stresses of the perfect crystal, for its lattice, in the DFT code (1 atoms): 4 s on 16 vCPUs (AMD EPYC).", "RPBE single point, with a search for lower electronic states, in the DFT code, 17 runs (127 to 189 atoms): 18 to 50 s each on one H100.", "r²SCAN single point, with a search for lower electronic states, in the DFT code (188 atoms): 62 s on one H200.", "PBEsol single point, with a search for lower electronic states, in the DFT code (188 atoms): 27 s on one H200.", "RPBE single point, with a search for lower electronic states, in the DFT code (188 atoms): 40 s on one H200.", "r²SCAN relaxations of forms, paths and saddles in the DFT code, 13 runs (127 to 129 atoms): 566 to 23,342 s each on 16 vCPUs (AMD EPYC 9755, Intel Xeon 6975P-C, Intel Xeon Platinum 8488C).", "r²SCAN relaxations of forms, paths and saddles in the DFT code, in which at least one calculation stopped for want of memory: 3,402 s on 16 vCPUs (AMD EPYC 9755).", "r²SCAN relaxations of forms, paths and saddles in the DFT code (129 atoms): 1,734 s on 32 vCPUs (AMD EPYC 9755).", "r²SCAN single point, with a search for lower electronic states, in the DFT code (128 atoms): 387 s on 16 vCPUs (AMD EPYC).", "PBEsol single point, with a search for lower electronic states, in the DFT code (128 atoms): 217 s on 16 vCPUs (AMD EPYC).", "RPBE single point, with a search for lower electronic states, in the DFT code (128 atoms): 160 s on 16 vCPUs (AMD EPYC)."]}